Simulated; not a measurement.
{"formula": "Ag2In2SeS3", "space_group": "C2", "property": "lattice thermal conductivity", "of": {"temperature_K": 600}, "method": {"name": "the phonons' Boltzmann equation with three-phonon, four-phonon and isotope scattering, and wave-like tunnelling between branches, on forces from r²SCAN+rVV10", "program": "The DFT code, phono3py 4.13 and FourPhonon 1.3, with our own scripts for the force constants", "known_error": "In our tests near 300 K, some in PBEsol, crystals that were too anharmonic for this method or had imaginary modes came out at 0.3 to 4 times the measured value."}, "notes": ["Se and S are ordered here on sites with like surroundings, over which a real sample may mix them at random. The conductivity is the ordered model's. Scattering by disorder is left out, so the disordered alloy's may be several times lower, above all where it mixes unlike masses.", "Wavevectors q are in the reciprocal axes of the conventional cell.", "The remaining notes are on the crystal's structure and ground state.", "r²SCAN+rVV10 puts Cu's and Ag's filled d levels too high, so such a compound's gap is typically 0.6 to 1.1 eV too narrow, and can close."], "caution": "Some of these results are doubtful; see the notes after them.", "structure": {"cell": {"a": 12.827, "b": 5.879, "c": 5.974, "beta": 117.4}, "sites": [["Ag", "4c", 0.1346, 0, 0.8647], ["In", "4c", 0.1251, 0.4866, 0.377], ["Se", "2a", 0, 0.7459, 0], ["S", "2b", 0, 0.2502, 0.5], ["S", "4c", 0.2479, 0.2338, 0.2631]], "relaxed_in": "r²SCAN+rVV10", "starting_structure": "a calculated one from the Open Quantum Materials Database"}, "values": {"conductivity_W_per_m_K": null}, "ground_state": {"method": "r²SCAN+rVV10", "program": "dft", "energy_above_hull_meV_per_atom": 7, "magnetic_order": "none"}, "notes_on_the_results": {"notes": ["The conductivity isn't settled, since in displacements as large as thermal motion's at 600 K the cubic forces are 33.7% of the harmonic ones, and we trust force constants of the lattice at rest only up to 30%. The fitted force constants give no imaginary phonon.", "Its phonons' widths are on average 13.7% of their frequencies, where we trust this perturbation theory only up to 8%. Without four-phonon scattering, whose calculated rates are unsure once they are so high, the mean width would be 5.4%. The solution itself came to 0.34 W/(m K), as a mean over directions. That and the figures below may be far off, and count as no values. In our tests, crystals that were too anharmonic mostly came out at 0.4 to 0.9 times their measured conductivities, but CuI at 4 times. The force constants were fitted to the forces in 178 randomly displaced supercells, with Born charges found by perturbation theory with r²SCAN.", "By direction, the solution came to 0.38 W/(m K) along a, 0.30 along b and 0.36 along c, and its principal values are 0.30, 0.34 and 0.38. The lowest lies along b.", "The heat capacity is 1.63 MJ/(m³ K). In displacements as large as classical thermal motion's, the cubic forces are 34% of the harmonic ones. The strongest bonds set that figure, which says little of a loosely held atom. Over all the modes, most of which carry little heat, the phonons' widths are on average 13.7% of their frequencies, and would be 5.4% without four-phonon scattering. Four-phonon collisions make 49% of the scattering of those that carry the heat.", "Half of the heat is carried by phonons below 35 cm⁻¹, and nine tenths below 94, in a spectrum that reaches 339 and whose widest gap runs from 151 to 197. Half is carried by free paths of over 1.3 nm, in modes that hold 2.1% of the heat capacity. Half is carried by phonons that are faster than 1.3 km/s, and half by those that live longer than 1.1 ps. These medians follow whichever modes still carry the heat, so more scattering can raise them.", "By frequency, in steps of 20 cm⁻¹ from zero, the shares of the heat are 33, 23, 15, 10, 10, 2 and 2%, with 4% above 140. By branch, counted from the lowest at each wavevector, the first 6 carry 25, 16, 8, 7, 7 and 5%, and the other 18 together 32%.", "These are the 8 modes with the largest shares of the heat on this mesh of 1,430 wavevectors, each with its number of equivalent wavevectors, its frequency, speed and lifetime, and their joint share: branch 1 at q = (0, 0, 1/11), ×2, 8 cm⁻¹, 1.9 km/s, 36 ps, 4.9%; branch 1 at q = (1/5, 0, −1/11), ×2, 8 cm⁻¹, 1.6 km/s, 28 ps, 2.6%; branch 2 at q = (1/5, 0, −1/11), ×2, 13 cm⁻¹, 2.2 km/s, 13 ps, 2.4%; branch 1 at q = (1/5, 1/13, 0), ×4, 8 cm⁻¹, 1.4 km/s, 17 ps, 2.0%; branch 2 at q = (0, 1/13, 1/11), ×4, 12 cm⁻¹, 2.0 km/s, 6.8 ps, 1.7%; branch 1 at q = (0, 1/13, 1/11), ×4, 9 cm⁻¹, 1.3 km/s, 14 ps, 1.6%; branch 1 at q = (1/5, 1/13, −1/11), ×4, 9 cm⁻¹, 1.5 km/s, 10 ps, 1.5%; branch 3 at q = (0, 1/13, 0), ×2, 16 cm⁻¹, 3.5 km/s, 4.0 ps, 1.4%. The modes nearest Γ also stand for the longer waves that the mesh misses, so their shares, and those of the lowest frequencies, depend on the mesh. The four-phonon rates are sampled at random, so the lifetime and share of a mode that is scattered mostly that way can be far off.", "It would be 63% higher without four-phonon scattering, the same with one isotope of each element, and 1% lower by relaxation times, which treat every collision as resisting the flow. Tunnelling between modes gives 55% of it, or 0.19 W/(m K), which is left out of the shares of the heat above. Our own correction for the longest sound waves, which phono3py's mesh samples poorly, gives 5% of the conductivity. In grains of 100 nm, whose walls scatter every phonon, it is 0.33 W/(m K), or 97% as much. Of the heat in those grains, tunnelling aside, half is carried below 38 cm⁻¹ and nine tenths below 95, and the lowest three branches carry 45%. With the bulk crystal's tunnelling, the conductivity within such a grain is 0.36 W/(m K) along a, 0.30 along b and 0.33 along c. Tunnelling isn't calculated again for the mean values without four-phonon scattering, with one isotope of each element and in grains, but is held at 0.19 W/(m K).", "By the fitted force constants, the lowest optical mode at Γ is 20 cm⁻¹, with 74% of its kinetic energy on Ag; and the lowest mode of the waves that double the cell, at the zone-boundary point q = (1, 0, 0), is 21 cm⁻¹, with 79% of its kinetic energy on Ag and 15% on Se. Under 40 cm⁻¹ the fit can be off by tens of cm⁻¹, and can hide a weak instability.", "At 600 K its phonons are strongly damped. Heat then also shifts their frequencies, which is left out, and can change the value by a third or more.", "A separate calculation of its harmonic spectrum, by frozen waves, found no imaginary mode at its own wavevectors."]}, "run_times": {"this_property": ["Drawing of randomly displaced supercells: 1 s on 4 vCPUs (Intel Xeon).", "r²SCAN+rVV10 single point, 144 runs: from 8 s (32 atoms, 2×2×2 k-mesh) to 35 s (40 atoms, 12 k-points) on 16 vCPUs, summing to 32 min.", "r²SCAN+rVV10 single point, 38 runs (24 atoms): from 21 s (9 k-points) to 50 s (12 k-points) on 4 vCPUs, summing to 20 min.", "r²SCAN DFPT permittivity and Born charges with their ground state (8 atoms, 200 k-points, further k-points of its own for the field's response): 87 s on 16 vCPUs (AMD EPYC).", "phono3py and FourPhonon, phonon Boltzmann transport with three-phonon scattering and randomly sampled four-phonon processes, after a fit of force constants to given forces (8 atoms, 1,430 three-phonon q-points): 5.4 min on 16 vCPUs (AMD EPYC).", "Together these used 12 vCPU-hours."]}}